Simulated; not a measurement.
{"material": "Ni₂B on AlGaN₂(10-10)", "family": "contacts to nitride semiconductors", "design": {"semiconductor": "AlGaN2", "face": "(10-10)", "contact": "Ni2B"}, "name": "Ni₂B on AlGaN₂(10-10)", "semiconductor": "AlGaN2", "semiconductor_face": "(10-10)", "contact": "Ni2B", "contact_structure": "relaxed from COD 1511265", "contact_space_group": "I4/mcm", "spin": "none, so any magnetic order is left out", "terminating_element": null, "segregated_element": null, "method": "Periodic cells of alternating semiconductor and contact, each with two interfaces and its own orientation of the contact, which takes the strain. The learned potential PET-MAD chose each cell's endings and arrangement. Our DFT code then relaxed all but the semiconductor's middle in r²SCAN (PAW, 480 eV). A barrier joins r²SCAN's Fermi level to the bulk's HSE06 band edges through the electrostatic potential in that middle, with spin–orbit coupling in the valence edge. It is the named face's, and the interface energy is the mean of that face's and the opposite one's. The interface energy is against the bulk semiconductor and the strained contact, whose strain energy is the learned potential's, at the chemical potentials given, which are in the middle of any range that is left free, and against the pure element for any added atoms. That with no reservoir has each cell at the potentials that favour it least, of those that the two crystals allow with the difference between the two mixed elements held as given. A relaxation has settled once its forces are under 0.12 eV/Å and the next step promises under 0.03 eV, or once they are under 0.35 eV/Å and two steps have gained under 0.03 eV.", "check_against_measurements": {"summary": "This method failed its comparison with measurements on such contacts. Against published electron barriers of 13 contacts on GaN and AlN, it was 1.16 eV off (root mean square), though studies of n-type and p-type layers differ by more than that among themselves. Within one study, the difference between two contacts was 1.00 eV off, which is worse than the 0.42 eV of predicting none. AlGaN₂, BN, most compounds and interface energies are unchecked. That comparison came before the search was made to favour stoichiometric faces, and a rerun of most of its cases was still worse than predicting none. The calculated gaps of GaN and AlN are 3.15 and 5.61 eV, against a measured 3.43 (Liu et al., MRS Proceedings) and 6.02 (Physical Review B 82, 075208, 2010). So these values are this method's, and aren't known to be a real contact's.", "properties": {}}, "notes": ["this face is nonpolar, but the ordered crystal's two sides differ, so the barrier is one side's, and is rough, as the potential's slope in the semiconductor's middle is followed in a straight line to the face", "every interface is clean and at 0 K; the search lets the outer 3 to 4 Å of each crystal mix, which for a reactive metal can take up most or all of the contact, as that may be only 11 Å thick", "the search is short and can miss the lowest arrangement, and the barriers have no image lowering or band bending", "the k-mesh is shifted to leave out the zone's centre, so states at a band's very edge aren't sampled; a negative barrier means that the Fermi level lies in the band, and its size is rough", "VASP supplied the band edges' small steps from the k-mesh to the true extrema, and the spin–orbit shift", "the two mixed elements' chemical potentials differ as the energies of formation of AlN and GaN do, or as nearly as the contact allows", "in choosing the cells, any more or less N than a stoichiometric face has was priced at whichever end of the semiconductor's range of chemical potentials favours it least", "AlGaN₂ is an ordered crystal, which stands for the alloy with equal parts"], "electron_barrier_eV": 1.94, "hole_barrier_eV": 2.25, "hse06_band_gap_eV": 4.18, "interface_energy_J_per_m2": 1.74, "interface_energy_with_no_reservoir_J_per_m2": 1.86, "values_are": "means over the cells", "cells_without_a_result": 0, "barrier_standard_error_eV": 0.17, "barrier_standard_error_is": "from these cells' scatter", "chemical_potentials_against_the_elements_eV": {"Al": -2.6, "Ga": -0.65, "N": -0.65, "Ni": -0.22, "B": -0.43}, "cells": [{"contact_face": "(100)", "contact_strains_percent": [3.5, -0.5], "area_angstrom2": 64.1, "formula": "Al36B33Ga40N76Ni60", "electron_barrier_eV": 1.61, "hole_barrier_eV": 2.57, "interface_energy_J_per_m2": 1.61, "rough_electron_barrier_at_the_opposite_face_eV": 1.35, "k_mesh": [6, 2, 1], "largest_force_eV_per_angstrom": 0.072, "relaxation_settled": true, "thickest_mixed_layer_angstrom": 0.0, "contact_atoms": 93, "contact_atoms_over_3.6_angstrom_from_the_semiconductors": 56, "structure_from_the_learned_potential": {"lattice_angstrom": [[0.0, 5.098, 0.0], [-12.582, 0.0, 0.0], [-2.809, -2.248, 39.124]], "species": ["Ni", "Ni", "Ni", "Ni", "Ni", "Ni", "B", "B", "B", "B", "B", "B", "Ni", "Ni", "Ni", "Ni", "Ni", "Ni", "Ni", "Ni", "Ni", "Ni", "Ni", "Ni", "B", "B", "B", "B", "B", "Ga", "N", "Ga", "Ga", "Ga", "N", "N", "N", "N", "N", "N", "Al", "Al", "N", "Al", "Al", "N", "Ga", "N", "Ga", "Ga", "N", "Ga", "N", "N", "Al", "N", "N", "Al", "N", "Al", "Al", "N", "N", "N", "N", "Ga", "Ga", "Ga", "Ga", "Al", "N", "Al", "N", "Al", "N", "Al", "N", "Ga", "N", "Ga", "N", "Ga", "N", "Ga", "N", "Al", "N", "Al", "N", "Al", "N", "Al", "N", "Ga", "N", "Ga", "N", "Ga", "N", "Ga", "N", "Al", "N", "Al", "N", "Al", "N", "Al", "N", "Ga", "N", "Ga", "N", "Ga", "N", "Ga", "N", "Al", "N", "Al", "N", "Al", "N", "Al", "N", "Ga", "N", "Ga", "N", "Ga", "N", "Ga", "N", "Al", "N", "Al", "N", "Al", "N", "Al", "N", "Ga", "N", "Ga", "N", "Ga", "N", "Ga", "N", "Al", "Al", "Al", "Al", "N", "N", "N", "N", "N", "N", "Ga", "N", "N", "Ga", "Ga", "Ga", "Al", "Al", "Al", "Al", "N", "N", "N", "N", "N", "N", "N", "N", "Ga", "Ga", "Ga", "Ga", "B", "B", "B", "B", "Ni", "Ni", "Ni", "Ni", "Ni", "Ni", "Ni", "Ni", "Ni", "Ni", "Ni", "Ni", "B", "B", "B", "B", "B", "B", "Ni", "Ni", "Ni", "Ni", "Ni", "Ni", "Ni", "Ni", "Ni", "Ni", "Ni", "Ni", "B", "B", "B", "B", "B", "B", "Ni", "Ni", "Ni", "Ni", "Ni", "Ni", "Ni", "Ni", "Ni", "Ni", "Ni", "Ni", "B", "B", "B", "B", "B", "B", "Ni", "Ni", "Ni", "Ni", "Ni", "Ni"], "cartesian_positions_angstrom": [[-9.766, 0.917, -17.514], [-3.497, 4.264, -17.503], [-1.378, 0.934, -17.473], [-7.668, 4.26, -17.488], [-5.563, 0.882, -17.482], [-11.844, 4.275, -17.468], [-2.448, 2.602, -16.724], [-10.813, 2.587, -16.715], [-4.6, 2.576, -16.703], [-8.69, 2.596, -16.704], [-0.276, 2.626, -16.672], [-6.607, 2.61, -16.662], [-9.715, 4.25, -15.982], [-3.44, 0.934, -15.954], [-11.858, 0.929, -15.872], [-7.656, 0.923, -15.88], [-5.63, 4.286, -15.838], [-1.393, 4.419, -15.654], [-3.496, 3.418, -15.178], [-9.766, 1.773, -15.115], [-1.365, 1.925, -15.08], [-5.522, 1.8, -15.076], [-11.759, 3.518, -14.995], [-7.714, 3.454, -14.909], [-8.736, 5.138, -14.415], [-0.232, 0.118, -14.332], [-2.761, 5.111, -14.258], [-6.72, 0.074, -14.254], [-11.046, 0.218, -13.818], [-9.568, 3.148, -13.332], [-9.667, 0.383, -13.285], [-3.192, 2.422, -13.191], [-6.49, 2.656, -13.145], [-0.015, 2.538, -13.133], [-6.32, 0.709, -13.084], [-12.283, 0.54, -13.016], [-2.947, 0.541, -13.011], [-9.465, 3.258, -11.421], [-3.148, 3.145, -11.393], [-6.289, 3.248, -11.368], [-6.257, 5.134, -11.342], [-9.443, 0.063, -11.333], [-0.025, 3.172, -11.337], [-3.117, 5.029, -11.298], [-12.568, 5.05, -11.249], [-7.867, 0.611, -10.479], [-7.883, 2.572, -10.472], [-4.698, 0.562, -10.434], [-4.72, 2.52, -10.447], [-11.006, 2.54, -10.44], [-10.991, 0.586, -10.416], [-1.595, 2.486, -10.418], [-1.554, 0.533, -10.4], [-7.874, 3.222, -8.666], [-7.864, 5.118, -8.63], [-4.72, 3.201, -8.647], [-11.008, 3.212, -8.643], [-4.716, 5.095, -8.609], [-1.579, 3.189, -8.629], [-10.997, 5.105, -8.592], [-1.568, 5.08, -8.581], [-6.295, 0.584, -7.732], [-9.426, 0.588, -7.718], [-3.148, 0.57, -7.711], [-12.574, 0.574, -7.709], [-6.298, 2.55, -7.727], [-9.433, 2.552, -7.716], [-12.58, 2.537, -7.712], [-3.154, 2.534, -7.707], [-6.292, 0.01, -5.899], [-6.293, 3.212, -5.92], [-3.146, 0.005, -5.888], [-3.147, 3.209, -5.908], [-12.58, 0.006, -5.886], [-12.581, 3.21, -5.91], [-9.433, 0.011, -5.892], [-9.436, 3.214, -5.913], [-7.864, 2.55, -4.994], [-7.864, 0.584, -4.994], [-4.718, 2.55, -4.994], [-4.718, 0.584, -4.994], [-1.573, 2.55, -4.994], [-1.573, 0.584, -4.994], [-11.009, 2.55, -4.994], [-11.009, 0.584, -4.994], [-4.718, 0.012, -3.178], [-4.718, 3.217, -3.178], [-1.573, 0.012, -3.178], [-1.573, 3.217, -3.178], [-11.009, 0.012, -3.178], [-11.009, 3.217, -3.178], [-7.864, 0.012, -3.178], [-7.864, 3.217, -3.178], [-6.291, 2.55, -2.27], [-6.291, 0.584, -2.27], [-3.145, 2.55, -2.27], [-3.145, 0.584, -2.27], [-12.582, 2.55, -2.27], [-12.582, 0.584, -2.27], [-9.436, 2.55, -2.27], [-9.436, 0.584, -2.27], [-3.145, 0.012, -0.454], [-3.145, 3.217, -0.454], [-12.582, 0.012, -0.454], [-12.582, 3.217, -0.454], [-9.436, 0.012, -0.454], [-9.436, 3.217, -0.454], [-6.291, 0.012, -0.454], [-6.291, 3.217, -0.454], [-4.718, 2.55, 0.454], [-4.718, 0.584, 0.454], [-1.573, 2.55, 0.454], [-1.573, 0.584, 0.454], [-11.009, 2.55, 0.454], [-11.009, 0.584, 0.454], [-7.864, 2.55, 0.454], [-7.864, 0.584, 0.454], [-1.573, 0.012, 2.27], [-1.573, 3.217, 2.27], [-11.009, 0.012, 2.27], [-11.009, 3.217, 2.27], [-7.864, 0.012, 2.27], [-7.864, 3.217, 2.27], [-4.718, 0.012, 2.27], [-4.718, 3.217, 2.27], [-3.145, 2.55, 3.178], [-3.145, 0.584, 3.178], [-12.582, 2.55, 3.178], [-12.582, 0.584, 3.178], [-9.436, 2.55, 3.178], [-9.436, 0.584, 3.178], [-6.291, 2.55, 3.178], [-6.291, 0.584, 3.178], [-12.582, 0.012, 4.994], [-12.582, 3.217, 4.994], [-9.436, 0.012, 4.994], [-9.436, 3.217, 4.994], [-6.291, 0.012, 4.994], [-6.291, 3.217, 4.994], [-3.145, 0.012, 4.994], [-3.145, 3.217, 4.994], [-1.573, 2.554, 5.9], [-1.575, 0.588, 5.906], [-11.009, 2.553, 5.9], [-11.007, 0.588, 5.906], [-7.866, 2.553, 5.894], [-7.866, 0.589, 5.902], [-4.715, 2.553, 5.894], [-4.716, 0.589, 5.903], [-7.872, 5.108, 7.696], [-4.707, 5.108, 7.696], [-11.004, 5.107, 7.703], [-1.576, 5.107, 7.703], [-7.87, 3.215, 7.729], [-4.711, 3.216, 7.729], [-11.007, 3.214, 7.734], [-1.575, 3.214, 7.735], [-6.29, 0.59, 8.587], [-12.581, 0.586, 8.604], [-6.29, 2.546, 8.6], [-3.147, 0.586, 8.638], [-9.434, 0.586, 8.637], [0.0, 2.549, 8.635], [-9.438, 2.551, 8.64], [-3.143, 2.551, 8.642], [-6.289, 5.103, 10.348], [-12.581, 5.09, 10.37], [-9.435, 5.104, 10.425], [-3.143, 5.104, 10.427], [-6.29, 3.23, 10.434], [-12.581, 3.219, 10.462], [-9.434, 3.227, 10.481], [-3.147, 3.227, 10.482], [-11.026, 0.619, 11.282], [-7.835, 0.602, 11.279], [-1.553, 0.62, 11.283], [-4.744, 0.601, 11.282], [-7.843, 2.675, 11.445], [-4.737, 2.674, 11.447], [-11.014, 2.641, 11.487], [-1.566, 2.642, 11.488], [-11.177, 0.297, 12.68], [-1.404, 0.297, 12.681], [-4.953, 0.383, 12.698], [-7.627, 0.388, 12.696], [-6.284, 3.658, 13.422], [-12.58, 2.206, 13.586], [-10.499, 3.662, 13.592], [-2.079, 3.662, 13.594], [-4.188, 2.145, 13.671], [-8.385, 2.149, 13.668], [-12.58, 4.772, 13.992], [-6.289, 1.095, 14.084], [-4.201, 4.603, 14.284], [-8.372, 4.599, 14.278], [-10.495, 1.204, 14.316], [-2.08, 1.207, 14.32], [-5.295, 2.937, 15.124], [-7.271, 2.936, 15.118], [-11.524, 2.891, 15.161], [-1.056, 2.892, 15.163], [-3.113, 2.912, 15.206], [-9.47, 2.905, 15.201], [-6.284, 4.63, 15.921], [-2.107, 4.594, 15.951], [-10.471, 4.59, 15.945], [-12.58, 1.172, 15.937], [-8.398, 1.206, 15.954], [-4.174, 1.21, 15.963], [-8.364, 3.758, 16.749], [-12.579, 3.755, 16.713], [-4.207, 3.764, 16.764], [-10.495, 2.029, 16.781], [-2.078, 2.036, 16.787], [-6.286, 2.044, 16.713], [-9.421, 0.342, 17.571], [-1.041, 0.342, 17.567], [-5.239, 0.36, 17.568], [-11.54, 0.338, 17.561], [-3.152, 0.353, 17.586], [-7.328, 0.353, 17.561], [-10.472, 3.766, 18.38], [-2.104, 3.774, 18.388], [-6.278, 3.764, 18.364], [-12.577, 2.034, 18.368], [-4.186, 2.046, 18.401], [-8.385, 2.031, 18.378], [-10.482, 1.204, 19.186], [-2.091, 1.223, 19.202], [-6.284, 1.228, 19.176], [-12.575, 4.569, 19.17], [-4.195, 4.601, 19.209], [-8.374, 4.573, 19.187], [-11.519, 2.892, 19.995], [-3.143, 2.904, 20.026], [-7.338, 2.894, 19.994], [-1.041, 2.894, 19.996], [-5.236, 2.907, 20.019], [-9.433, 2.888, 20.002], [-12.571, 1.203, 20.77], [-4.178, 1.231, 20.869], [-8.396, 1.202, 20.8], [-2.092, 4.578, 20.804], [-6.292, 4.585, 20.777], [-10.462, 4.569, 20.813]]}, "structure_relaxed_in_r2scan": {"lattice_angstrom": [[0.0, 5.098, 0.0], [-12.582, 0.0, 0.0], [-2.85, -2.283, 39.111]], "species": ["Ni", "Ni", "Ni", "Ni", "Ni", "Ni", "B", "B", "B", "B", "B", "B", "Ni", "Ni", "Ni", "Ni", "Ni", "Ni", "Ni", "Ni", "Ni", "Ni", "Ni", "Ni", "B", "B", "B", "B", "B", "Ga", "N", "Ga", "Ga", "Ga", "N", "N", "N", "N", "N", "N", "Al", "Al", "N", "Al", "Al", "N", "Ga", "N", "Ga", "Ga", "N", "Ga", "N", "N", "Al", "N", "N", "Al", "N", "Al", "Al", "N", "N", "N", "N", "Ga", "Ga", "Ga", "Ga", "Al", "N", "Al", "N", "Al", "N", "Al", "N", "Ga", "N", "Ga", "N", "Ga", "N", "Ga", "N", "Al", "N", "Al", "N", "Al", "N", "Al", "N", "Ga", "N", "Ga", "N", "Ga", "N", "Ga", "N", "Al", "N", "Al", "N", "Al", "N", "Al", "N", "Ga", "N", "Ga", "N", "Ga", "N", "Ga", "N", "Al", "N", "Al", "N", "Al", "N", "Al", "N", "Ga", "N", "Ga", "N", "Ga", "N", "Ga", "N", "Al", "N", "Al", "N", "Al", "N", "Al", "N", "Ga", "N", "Ga", "N", "Ga", "N", "Ga", "N", "Al", "Al", "Al", "Al", "N", "N", "N", "N", "N", "N", "Ga", "N", "N", "Ga", "Ga", "Ga", "Al", "Al", "Al", "Al", "N", "N", "N", "N", "N", "N", "N", "N", "Ga", "Ga", "Ga", "Ga", "B", "B", "B", "B", "Ni", "Ni", "Ni", "Ni", "Ni", "Ni", "Ni", "Ni", "Ni", "Ni", "Ni", "Ni", "B", "B", "B", "B", "B", "B", "Ni", "Ni", "Ni", "Ni", "Ni", "Ni", "Ni", "Ni", "Ni", "Ni", "Ni", "Ni", "B", "B", "B", "B", "B", "B", "Ni", "Ni", "Ni", "Ni", "Ni", "Ni", "Ni", "Ni", "Ni", "Ni", "Ni", "Ni", "B", "B", "B", "B", "B", "B", "Ni", "Ni", "Ni", "Ni", "Ni", "Ni"], "cartesian_positions_angstrom": [[-9.739, 0.94, -17.534], [-3.458, 4.292, -17.524], [-1.344, 0.947, -17.46], [-7.632, 4.298, -17.496], [-5.518, 0.904, -17.484], [-11.803, 4.323, -17.455], [-2.443, 2.626, -16.754], [-10.815, 2.621, -16.719], [-4.521, 2.607, -16.748], [-8.63, 2.615, -16.714], [-0.216, 2.652, -16.664], [-6.596, 2.636, -16.675], [-9.653, 4.285, -15.997], [-3.408, 0.946, -15.971], [-11.838, 0.968, -15.848], [-7.602, 0.939, -15.862], [-5.629, 4.32, -15.823], [-1.368, 4.443, -15.635], [-3.479, 3.45, -15.19], [-9.717, 1.765, -15.162], [-1.362, 1.944, -15.08], [-5.47, 1.838, -15.121], [-11.677, 3.573, -14.957], [-7.697, 3.457, -14.896], [-8.706, 5.153, -14.399], [-0.214, 0.133, -14.32], [-2.843, 5.122, -14.263], [-6.731, 0.076, -14.24], [-11.034, 0.193, -13.817], [-9.6, 3.15, -13.383], [-9.66, 0.399, -13.276], [-3.212, 2.463, -13.21], [-6.448, 2.648, -13.166], [-0.009, 2.564, -13.164], [-6.345, 0.7, -13.05], [-12.289, 0.572, -13.004], [-2.945, 0.576, -13.004], [-9.471, 3.259, -11.424], [-3.155, 3.162, -11.365], [-6.291, 3.243, -11.349], [-6.271, 5.129, -11.333], [-9.449, 0.063, -11.349], [-0.038, 3.189, -11.332], [-3.124, 5.046, -11.303], [-12.578, 5.067, -11.258], [-7.88, 0.614, -10.455], [-7.892, 2.574, -10.497], [-4.706, 0.572, -10.416], [-4.724, 2.527, -10.453], [-11.014, 2.552, -10.465], [-10.996, 0.597, -10.408], [-1.602, 2.502, -10.432], [-1.56, 0.551, -10.385], [-7.878, 3.22, -8.661], [-7.872, 5.117, -8.637], [-4.723, 3.202, -8.63], [-11.011, 3.213, -8.64], [-4.72, 5.098, -8.614], [-1.581, 3.193, -8.616], [-11.0, 5.109, -8.605], [-1.573, 5.086, -8.589], [-6.301, 0.584, -7.722], [-9.432, 0.59, -7.708], [-3.15, 0.574, -7.701], [-12.576, 0.578, -7.702], [-6.304, 2.549, -7.736], [-9.437, 2.552, -7.727], [-12.582, 2.54, -7.72], [-3.156, 2.536, -7.712], [-6.293, 0.01, -5.905], [-6.294, 3.21, -5.912], [-3.147, 0.005, -5.893], [-3.147, 3.209, -5.898], [-12.58, 0.006, -5.893], [-12.58, 3.209, -5.903], [-9.434, 0.01, -5.898], [-9.436, 3.212, -5.907], [-7.864, 2.55, -4.994], [-7.864, 0.584, -4.994], [-4.718, 2.55, -4.994], [-4.718, 0.584, -4.994], [-1.573, 2.55, -4.994], [-1.573, 0.584, -4.994], [-11.009, 2.55, -4.994], [-11.009, 0.584, -4.994], [-4.718, 0.012, -3.178], [-4.718, 3.217, -3.178], [-1.573, 0.012, -3.178], [-1.573, 3.217, -3.178], [-11.009, 0.012, -3.178], [-11.009, 3.217, -3.178], [-7.864, 0.012, -3.178], [-7.864, 3.217, -3.178], [-6.291, 2.55, -2.27], [-6.291, 0.584, -2.27], [-3.145, 2.55, -2.27], [-3.145, 0.584, -2.27], [-12.582, 2.55, -2.27], [-12.582, 0.584, -2.27], [-9.436, 2.55, -2.27], [-9.436, 0.584, -2.27], [-3.145, 0.012, -0.454], [-3.145, 3.217, -0.454], [-12.582, 0.012, -0.454], [-12.582, 3.217, -0.454], [-9.436, 0.012, -0.454], [-9.436, 3.217, -0.454], [-6.291, 0.012, -0.454], [-6.291, 3.217, -0.454], [-4.718, 2.55, 0.454], [-4.718, 0.584, 0.454], [-1.573, 2.55, 0.454], [-1.573, 0.584, 0.454], [-11.009, 2.55, 0.454], [-11.009, 0.584, 0.454], [-7.864, 2.55, 0.454], [-7.864, 0.584, 0.454], [-1.573, 0.012, 2.27], [-1.573, 3.217, 2.27], [-11.009, 0.012, 2.27], [-11.009, 3.217, 2.27], [-7.864, 0.012, 2.27], [-7.864, 3.217, 2.27], [-4.718, 0.012, 2.27], [-4.718, 3.217, 2.27], [-3.145, 2.55, 3.178], [-3.145, 0.584, 3.178], [-12.582, 2.55, 3.178], [-12.582, 0.584, 3.178], [-9.436, 2.55, 3.178], [-9.436, 0.584, 3.178], [-6.291, 2.55, 3.178], [-6.291, 0.584, 3.178], [-12.582, 0.012, 4.994], [-12.582, 3.217, 4.994], [-9.436, 0.012, 4.994], [-9.436, 3.217, 4.994], [-6.291, 0.012, 4.994], [-6.291, 3.217, 4.994], [-3.145, 0.012, 4.994], [-3.145, 3.217, 4.994], [-1.573, 2.554, 5.91], [-1.575, 0.59, 5.897], [-11.009, 2.554, 5.91], [-11.007, 0.59, 5.897], [-7.866, 2.554, 5.905], [-7.865, 0.591, 5.893], [-4.716, 2.554, 5.905], [-4.716, 0.591, 5.894], [-7.871, 5.115, 7.705], [-4.709, 5.115, 7.705], [-11.005, 5.112, 7.712], [-1.575, 5.112, 7.712], [-7.867, 3.222, 7.717], [-4.712, 3.221, 7.717], [-11.006, 3.218, 7.723], [-1.574, 3.218, 7.723], [-6.29, 0.604, 8.585], [-12.581, 0.595, 8.6], [-6.29, 2.561, 8.62], [-3.146, 0.597, 8.627], [-9.434, 0.597, 8.626], [0.001, 2.558, 8.651], [-9.437, 2.562, 8.654], [-3.143, 2.562, 8.655], [-6.288, 5.125, 10.367], [-12.58, 5.101, 10.387], [-9.434, 5.116, 10.434], [-3.144, 5.116, 10.435], [-6.288, 3.25, 10.423], [-12.58, 3.228, 10.447], [-9.429, 3.239, 10.458], [-3.149, 3.238, 10.459], [-11.023, 0.632, 11.281], [-7.839, 0.614, 11.281], [-1.556, 0.631, 11.282], [-4.739, 0.613, 11.282], [-7.842, 2.711, 11.476], [-4.735, 2.709, 11.479], [-11.006, 2.668, 11.514], [-1.572, 2.668, 11.515], [-11.135, 0.262, 12.678], [-1.442, 0.266, 12.681], [-4.942, 0.414, 12.708], [-7.633, 0.41, 12.706], [-6.288, 3.702, 13.403], [-12.582, 2.222, 13.562], [-10.516, 3.663, 13.59], [-2.066, 3.666, 13.591], [-4.186, 2.158, 13.666], [-8.394, 2.158, 13.66], [-12.58, 4.792, 13.968], [-6.29, 1.13, 14.061], [-4.203, 4.594, 14.275], [-8.376, 4.589, 14.267], [-10.51, 1.205, 14.312], [-2.069, 1.208, 14.316], [-5.312, 2.916, 15.135], [-7.262, 2.912, 15.13], [-11.511, 2.866, 15.191], [-1.071, 2.87, 15.192], [-3.084, 2.893, 15.217], [-9.495, 2.886, 15.212], [-6.286, 4.631, 15.895], [-2.108, 4.588, 15.943], [-10.473, 4.582, 15.939], [-12.583, 1.163, 15.916], [-8.4, 1.194, 15.937], [-4.175, 1.203, 15.95], [-8.368, 3.738, 16.722], [-12.582, 3.75, 16.69], [-4.207, 3.744, 16.737], [-10.493, 2.007, 16.786], [-2.084, 2.017, 16.795], [-6.29, 2.014, 16.708], [-9.424, 0.329, 17.575], [-1.046, 0.337, 17.574], [-5.228, 0.346, 17.565], [-11.537, 0.332, 17.568], [-3.152, 0.343, 17.587], [-7.34, 0.338, 17.557], [-10.474, 3.75, 18.369], [-2.11, 3.766, 18.374], [-6.28, 3.748, 18.325], [-12.578, 2.031, 18.353], [-4.186, 2.039, 18.392], [-8.389, 2.02, 18.365], [-10.484, 1.189, 19.193], [-2.093, 1.213, 19.208], [-6.285, 1.21, 19.155], [-12.578, 4.561, 19.157], [-4.202, 4.598, 19.204], [-8.373, 4.562, 19.177], [-11.524, 2.88, 19.98], [-3.142, 2.901, 20.017], [-7.338, 2.88, 19.971], [-1.06, 2.887, 19.984], [-5.239, 2.894, 19.994], [-9.428, 2.88, 19.986], [-12.58, 1.184, 20.764], [-4.175, 1.221, 20.874], [-8.398, 1.18, 20.796], [-2.106, 4.576, 20.791], [-6.291, 4.574, 20.742], [-10.467, 4.553, 20.802]]}}, {"contact_face": "(101)", "contact_strains_percent": [3.5, -3.0], "area_angstrom2": 32.1, "formula": "Al16B17Ga18N34Ni32", "electron_barrier_eV": 1.99, "hole_barrier_eV": 2.19, "interface_energy_J_per_m2": 1.8, "rough_electron_barrier_at_the_opposite_face_eV": 1.49, "k_mesh": [6, 4, 1], "largest_force_eV_per_angstrom": 0.098, "relaxation_settled": true, "thickest_mixed_layer_angstrom": 0.0, "contact_atoms": 49, "contact_atoms_over_3.6_angstrom_from_the_semiconductors": 32, "structure_from_the_learned_potential": {"lattice_angstrom": [[0.0, 5.098, 0.0], [-6.291, 0.0, 0.0], [-2.681, 0.194, 36.823]], "species": ["Ni", "Ni", "B", "Ni", "B", "Ni", "Ni", "Ni", "Ni", "Ni", "Ni", "Ni", "B", "B", "Ga", "Ga", "N", "N", "N", "N", "Al", "Al", "N", "N", "Ga", "Ga", "Al", "N", "Al", "N", "Ga", "N", "Ga", "N", "Al", "N", "Al", "N", "Ga", "N", "Ga", "N", "Al", "N", "Al", "N", "Ga", "N", "Ga", "N", "Al", "N", "Al", "N", "Ga", "N", "Ga", "N", "Al", "N", "Al", "N", "Ga", "N", "Ga", "N", "Al", "Al", "N", "N", "N", "Ga", "N", "Ga", "Al", "N", "Al", "N", "N", "Ga", "N", "Ga", "B", "Ni", "Ni", "Ni", "B", "B", "Ni", "Ni", "Ni", "B", "B", "Ni", "Ni", "Ni", "Ni", "B", "B", "Ni", "Ni", "Ni", "Ni", "B", "B", "Ni", "Ni", "Ni", "Ni", "B", "B", "Ni", "Ni", "Ni", "Ni", "B", "B"], "cartesian_positions_angstrom": [[-6.236, 0.765, -14.991], [-3.162, 3.35, -14.899], [-6.235, 4.092, -13.91], [-1.199, 2.462, -13.798], [-3.056, 1.637, -13.669], [-4.502, 5.013, -13.53], [-1.654, 5.082, -13.392], [-4.925, 2.365, -13.379], [-3.089, 3.554, -12.122], [-0.039, 3.731, -11.972], [-3.162, 1.047, -11.758], [-6.296, 1.095, -11.712], [-4.671, 4.81, -11.474], [-1.631, 4.832, -11.396], [-4.708, 2.659, -10.533], [-1.599, 2.659, -10.482], [-4.73, 0.638, -10.381], [-1.577, 0.672, -10.333], [-4.715, 3.206, -8.675], [-1.574, 3.215, -8.641], [-4.721, 5.098, -8.592], [-1.571, 5.101, -8.561], [-3.152, 0.579, -7.708], [-6.286, 0.581, -7.706], [-6.285, 2.541, -7.733], [-3.151, 2.54, -7.728], [-6.288, 0.007, -5.883], [-6.29, 3.21, -5.923], [-3.147, 0.006, -5.883], [-3.147, 3.21, -5.92], [-1.573, 2.55, -4.994], [-1.573, 0.584, -4.994], [-4.718, 2.55, -4.994], [-4.718, 0.584, -4.994], [-4.718, 0.012, -3.178], [-4.718, 3.217, -3.178], [-1.573, 0.012, -3.178], [-1.573, 3.217, -3.178], [-6.291, 2.55, -2.27], [-6.291, 0.584, -2.27], [-3.145, 2.55, -2.27], [-3.145, 0.584, -2.27], [-3.145, 0.012, -0.454], [-3.145, 3.217, -0.454], [-6.291, 0.012, -0.454], [-6.291, 3.217, -0.454], [-4.718, 2.55, 0.454], [-4.718, 0.584, 0.454], [-1.573, 2.55, 0.454], [-1.573, 0.584, 0.454], [-1.573, 0.012, 2.27], [-1.573, 3.217, 2.27], [-4.718, 0.012, 2.27], [-4.718, 3.217, 2.27], [-3.145, 2.55, 3.178], [-3.145, 0.584, 3.178], [-6.291, 2.55, 3.178], [-6.291, 0.584, 3.178], [-6.291, 0.012, 4.994], [-6.291, 3.217, 4.994], [-3.145, 0.012, 4.994], [-3.145, 3.217, 4.994], [-1.569, 2.551, 5.894], [-1.571, 0.589, 5.897], [-4.72, 2.553, 5.903], [-4.723, 0.587, 5.905], [-1.566, 5.114, 7.701], [-4.73, 5.112, 7.713], [-1.56, 3.22, 7.717], [-4.723, 3.215, 7.738], [-3.146, 0.591, 8.581], [-3.128, 2.544, 8.599], [-0.01, 0.589, 8.642], [-0.006, 2.552, 8.643], [-3.106, 5.114, 10.374], [-3.086, 3.237, 10.421], [-0.057, 5.126, 10.47], [-0.012, 3.24, 10.501], [-4.693, 0.65, 11.21], [-4.654, 2.657, 11.288], [-1.625, 0.596, 11.308], [-1.569, 2.524, 11.455], [-4.567, 0.711, 12.667], [-2.376, 0.208, 13.192], [-5.557, 2.578, 13.463], [-3.031, 2.704, 13.638], [-4.314, 4.301, 13.681], [-1.16, 1.811, 13.76], [-6.161, 0.164, 13.861], [-1.102, 3.485, 14.901], [-4.173, 0.961, 14.897], [-2.966, 4.319, 15.04], [-6.118, 1.746, 15.256], [-1.722, 0.859, 15.471], [-4.819, 3.488, 15.504], [-2.876, 2.628, 16.528], [-6.037, 0.08, 16.549], [-4.76, 1.771, 16.787], [-1.626, 4.3, 16.799], [-0.361, 2.634, 17.058], [-3.508, 0.068, 17.032], [-1.564, 0.898, 18.125], [-4.706, 3.459, 18.141], [-0.285, 4.311, 18.421], [-3.447, 1.753, 18.372], [-2.164, 3.448, 18.655], [-5.318, 0.909, 18.662], [-0.215, 2.627, 19.762], [-3.377, 0.067, 19.727], [-5.251, 4.325, 20.036], [-2.121, 1.753, 19.953], [-0.839, 0.093, 20.263], [-4.005, 2.616, 20.254], [-2.021, 3.417, 21.263], [-5.199, 0.927, 21.356], [-0.744, 1.753, 21.661], [-3.942, 4.295, 21.583]]}, "structure_relaxed_in_r2scan": {"lattice_angstrom": [[0.0, 5.098, 0.0], [-6.291, 0.0, 0.0], [-2.672, 0.196, 36.8]], "species": ["Ni", "Ni", "B", "Ni", "B", "Ni", "Ni", "Ni", "Ni", "Ni", "Ni", "Ni", "B", "B", "Ga", "Ga", "N", "N", "N", "N", "Al", "Al", "N", "N", "Ga", "Ga", "Al", "N", "Al", "N", "Ga", "N", "Ga", "N", "Al", "N", "Al", "N", "Ga", "N", "Ga", "N", "Al", "N", "Al", "N", "Ga", "N", "Ga", "N", "Al", "N", "Al", "N", "Ga", "N", "Ga", "N", "Al", "N", "Al", "N", "Ga", "N", "Ga", "N", "Al", "Al", "N", "N", "N", "Ga", "N", "Ga", "Al", "N", "Al", "N", "N", "Ga", "N", "Ga", "B", "Ni", "Ni", "Ni", "B", "B", "Ni", "Ni", "Ni", "B", "B", "Ni", "Ni", "Ni", "Ni", "B", "B", "Ni", "Ni", "Ni", "Ni", "B", "B", "Ni", "Ni", "Ni", "Ni", "B", "B", "Ni", "Ni", "Ni", "Ni", "B", "B"], "cartesian_positions_angstrom": [[-6.243, 0.794, -14.983], [-3.156, 3.363, -14.887], [-6.234, 4.133, -13.897], [-1.19, 2.488, -13.787], [-3.047, 1.661, -13.685], [-4.477, 5.052, -13.569], [-1.67, 5.083, -13.396], [-4.93, 2.38, -13.372], [-3.107, 3.588, -12.124], [-0.02, 3.778, -11.96], [-3.168, 1.112, -11.807], [-6.311, 1.127, -11.739], [-4.657, 4.839, -11.466], [-1.654, 4.848, -11.387], [-4.698, 2.647, -10.547], [-1.608, 2.654, -10.506], [-4.723, 0.64, -10.368], [-1.568, 0.669, -10.325], [-4.716, 3.207, -8.672], [-1.574, 3.214, -8.643], [-4.72, 5.099, -8.594], [-1.569, 5.102, -8.563], [-3.15, 0.582, -7.699], [-6.285, 0.583, -7.696], [-6.286, 2.542, -7.744], [-3.15, 2.541, -7.738], [-6.289, 0.006, -5.887], [-6.289, 3.208, -5.919], [-3.147, 0.006, -5.888], [-3.147, 3.209, -5.916], [-1.573, 2.55, -4.994], [-1.573, 0.584, -4.994], [-4.718, 2.55, -4.994], [-4.718, 0.584, -4.994], [-4.718, 0.012, -3.178], [-4.718, 3.217, -3.178], [-1.573, 0.012, -3.178], [-1.573, 3.217, -3.178], [-6.291, 2.55, -2.27], [-6.291, 0.584, -2.27], [-3.145, 2.55, -2.27], [-3.145, 0.584, -2.27], [-3.145, 0.012, -0.454], [-3.145, 3.217, -0.454], [-6.291, 0.012, -0.454], [-6.291, 3.217, -0.454], [-4.718, 2.55, 0.454], [-4.718, 0.584, 0.454], [-1.573, 2.55, 0.454], [-1.573, 0.584, 0.454], [-1.573, 0.012, 2.27], [-1.573, 3.217, 2.27], [-4.718, 0.012, 2.27], [-4.718, 3.217, 2.27], [-3.145, 2.55, 3.178], [-3.145, 0.584, 3.178], [-6.291, 2.55, 3.178], [-6.291, 0.584, 3.178], [-6.291, 0.012, 4.994], [-6.291, 3.217, 4.994], [-3.145, 0.012, 4.994], [-3.145, 3.217, 4.994], [-1.571, 2.548, 5.898], [-1.571, 0.587, 5.893], [-4.723, 2.55, 5.908], [-4.724, 0.587, 5.899], [-1.578, 5.105, 7.704], [-4.742, 5.104, 7.713], [-1.577, 3.211, 7.714], [-4.741, 3.207, 7.734], [-3.16, 0.582, 8.575], [-3.148, 2.535, 8.606], [-0.02, 0.582, 8.635], [-0.025, 2.542, 8.652], [-3.132, 5.097, 10.373], [-3.128, 3.22, 10.415], [-0.074, 5.114, 10.47], [-0.055, 3.225, 10.493], [-4.712, 0.636, 11.209], [-4.699, 2.643, 11.306], [-1.645, 0.586, 11.282], [-1.615, 2.51, 11.465], [-4.543, 0.66, 12.667], [-2.358, 0.201, 13.205], [-5.445, 2.546, 13.49], [-2.93, 2.707, 13.651], [-4.242, 4.284, 13.684], [-1.074, 1.809, 13.785], [-6.108, 0.172, 13.892], [-1.033, 3.491, 14.898], [-4.127, 0.97, 14.914], [-2.92, 4.323, 15.073], [-6.083, 1.769, 15.274], [-1.691, 0.88, 15.47], [-4.789, 3.512, 15.527], [-2.835, 2.654, 16.517], [-6.001, 0.109, 16.547], [-4.722, 1.79, 16.798], [-1.596, 4.328, 16.792], [-0.334, 2.672, 17.064], [-3.475, 0.099, 17.049], [-1.53, 0.934, 18.129], [-4.668, 3.48, 18.136], [-0.263, 4.346, 18.416], [-3.417, 1.788, 18.373], [-2.151, 3.476, 18.654], [-5.298, 0.935, 18.663], [-0.196, 2.66, 19.746], [-3.358, 0.097, 19.72], [-5.239, 4.345, 20.007], [-2.097, 1.783, 19.953], [-0.826, 0.118, 20.265], [-3.985, 2.652, 20.261], [-1.999, 3.448, 21.264], [-5.186, 0.953, 21.329], [-0.736, 1.781, 21.621], [-3.923, 4.324, 21.57]]}}, {"contact_face": "(001)", "contact_strains_percent": [3.5, -4.2], "area_angstrom2": 48.1, "formula": "Al24B25Ga27N51Ni48", "electron_barrier_eV": 2.2, "hole_barrier_eV": 1.98, "interface_energy_J_per_m2": 1.81, "rough_electron_barrier_at_the_opposite_face_eV": 1.1, "k_mesh": [6, 4, 1], "largest_force_eV_per_angstrom": 0.068, "relaxation_settled": true, "thickest_mixed_layer_angstrom": 0.0, "contact_atoms": 73, "contact_atoms_over_3.6_angstrom_from_the_semiconductors": 44, "structure_from_the_learned_potential": {"lattice_angstrom": [[0.0, 5.098, 0.0], [-9.436, 0.0, 0.0], [-3.834, 0.587, 36.74]], "species": ["Ni", "Ni", "Ni", "Ni", "Ni", "Ni", "Ni", "Ni", "B", "B", "B", "B", "Ni", "Ni", "Ni", "Ni", "Ni", "Ni", "Ni", "Ni", "B", "B", "B", "Ga", "Ga", "Ga", "N", "N", "N", "Al", "N", "N", "N", "Al", "Al", "N", "Ga", "Ga", "Ga", "N", "N", "Al", "N", "Al", "N", "Al", "N", "Ga", "N", "Ga", "N", "Ga", "N", "Al", "N", "Al", "N", "Al", "N", "Ga", "N", "Ga", "N", "Ga", "N", "Al", "N", "Al", "N", "Al", "N", "Ga", "N", "Ga", "N", "Ga", "N", "Al", "N", "Al", "N", "Al", "N", "Ga", "N", "Ga", "N", "Ga", "N", "Al", "N", "Al", "N", "Al", "N", "Ga", "N", "Ga", "N", "Ga", "N", "Al", "Al", "Al", "N", "N", "N", "N", "N", "N", "Ga", "Ga", "Ga", "Al", "Al", "Al", "N", "N", "N", "N", "N", "N", "Ga", "Ga", "Ga", "B", "B", "Ni", "Ni", "Ni", "Ni", "Ni", "Ni", "Ni", "Ni", "B", "B", "B", "B", "Ni", "Ni", "Ni", "Ni", "Ni", "Ni", "Ni", "Ni", "B", "B", "B", "B", "Ni", "Ni", "Ni", "Ni", "Ni", "Ni", "Ni", "Ni", "B", "B", "B", "B", "Ni", "Ni", "Ni", "Ni", "Ni", "Ni", "Ni", "Ni", "B", "B", "B", "B"], "cartesian_positions_angstrom": [[-2.39, 1.083, -14.661], [-4.784, 1.988, -14.63], [-3.997, 4.501, -14.62], [-1.591, 3.667, -14.621], [-0.018, 1.91, -14.539], [-7.086, 1.137, -14.497], [-8.699, 4.451, -14.462], [-6.384, 3.764, -14.363], [-3.167, 2.809, -13.602], [-0.822, 0.222, -13.479], [-7.922, 2.79, -13.438], [-5.583, 0.282, -13.298], [-3.879, 1.137, -12.622], [-1.635, 1.901, -12.597], [-4.715, 3.682, -12.525], [-8.689, 1.086, -12.448], [-2.344, 4.35, -12.465], [-6.309, 1.952, -12.345], [-9.424, 3.693, -12.236], [-7.008, 4.562, -11.825], [-5.217, 0.193, -11.403], [-2.831, 0.47, -10.922], [-0.276, 0.248, -10.878], [-7.882, 2.582, -10.573], [-1.455, 2.923, -10.506], [-4.828, 2.617, -10.506], [-8.347, 0.533, -10.451], [-4.228, 0.608, -10.335], [-1.548, 0.657, -10.209], [-7.904, 5.077, -8.668], [-7.879, 3.183, -8.708], [-4.722, 3.204, -8.686], [-1.581, 3.254, -8.627], [-4.664, 5.086, -8.576], [-1.568, 5.13, -8.436], [-6.298, 0.568, -7.809], [-6.31, 2.536, -7.758], [-3.153, 2.544, -7.724], [-9.427, 2.537, -7.724], [-9.404, 0.584, -7.664], [-3.154, 0.594, -7.638], [-6.295, 0.01, -5.916], [-6.292, 3.207, -5.949], [-3.148, 0.005, -5.847], [-3.148, 3.214, -5.92], [-9.426, 0.004, -5.862], [-9.436, 3.211, -5.92], [-7.864, 2.55, -4.994], [-7.864, 0.584, -4.994], [-4.718, 2.55, -4.994], [-4.718, 0.584, -4.994], [-1.573, 2.55, -4.994], [-1.573, 0.584, -4.994], [-4.718, 0.012, -3.178], [-4.718, 3.217, -3.178], [-1.573, 0.012, -3.178], [-1.573, 3.217, -3.178], [-7.864, 0.012, -3.178], [-7.864, 3.217, -3.178], [-6.291, 2.55, -2.27], [-6.291, 0.584, -2.27], [-3.145, 2.55, -2.27], [-3.145, 0.584, -2.27], [-9.436, 2.55, -2.27], [-9.436, 0.584, -2.27], [-3.145, 0.012, -0.454], [-3.145, 3.217, -0.454], [-9.436, 0.012, -0.454], [-9.436, 3.217, -0.454], [-6.291, 0.012, -0.454], [-6.291, 3.217, -0.454], [-4.718, 2.55, 0.454], [-4.718, 0.584, 0.454], [-1.573, 2.55, 0.454], [-1.573, 0.584, 0.454], [-7.864, 2.55, 0.454], [-7.864, 0.584, 0.454], [-1.573, 0.012, 2.27], [-1.573, 3.217, 2.27], [-7.864, 0.012, 2.27], [-7.864, 3.217, 2.27], [-4.718, 0.012, 2.27], [-4.718, 3.217, 2.27], [-3.145, 2.55, 3.178], [-3.145, 0.584, 3.178], [-9.436, 2.55, 3.178], [-9.436, 0.584, 3.178], [-6.291, 2.55, 3.178], [-6.291, 0.584, 3.178], [-9.436, 0.012, 4.994], [-9.436, 3.217, 4.994], [-6.291, 0.012, 4.994], [-6.291, 3.217, 4.994], [-3.145, 0.012, 4.994], [-3.145, 3.217, 4.994], [-1.573, 2.554, 5.901], [-1.57, 0.59, 5.894], [-7.862, 2.552, 5.903], [-7.862, 0.588, 5.897], [-4.718, 2.556, 5.905], [-4.724, 0.591, 5.895], [-4.737, 5.116, 7.696], [-1.562, 5.114, 7.696], [-7.856, 5.109, 7.7], [-1.572, 3.219, 7.731], [-7.858, 3.214, 7.731], [-4.72, 3.222, 7.739], [-3.156, 0.602, 8.559], [-9.418, 0.585, 8.602], [-6.3, 0.59, 8.632], [0.001, 2.546, 8.633], [-3.142, 2.561, 8.644], [-6.29, 2.554, 8.649], [-3.172, 5.122, 10.319], [-9.373, 5.097, 10.402], [-6.338, 5.122, 10.449], [-9.423, 3.22, 10.46], [-3.127, 3.257, 10.488], [-6.308, 3.238, 10.486], [-1.578, 0.663, 11.081], [-4.717, 0.68, 11.206], [-7.87, 0.574, 11.374], [-7.866, 2.532, 11.426], [-4.73, 2.733, 11.467], [-1.535, 2.69, 11.497], [-1.715, 0.376, 12.434], [-4.627, 0.654, 12.648], [-7.922, 5.083, 13.294], [-0.833, 4.206, 13.668], [-6.218, 1.701, 13.672], [-3.841, 2.427, 13.714], [-5.417, 4.198, 13.699], [-8.561, 2.535, 13.718], [-3.095, 5.018, 13.763], [-1.459, 1.746, 13.814], [-9.302, 0.834, 14.614], [-7.025, 3.409, 14.615], [-4.684, 0.808, 14.622], [-2.311, 3.368, 14.804], [-8.533, 4.338, 15.619], [-6.207, 5.072, 15.775], [-5.451, 2.52, 15.802], [-7.787, 1.72, 15.813], [-1.464, 5.095, 15.839], [-3.081, 1.699, 15.863], [-3.862, 4.248, 15.866], [-0.68, 2.572, 15.88], [-2.283, 3.398, 16.868], [-7.016, 3.393, 16.821], [-4.656, 0.844, 16.875], [-9.356, 0.861, 16.858], [-6.222, 1.7, 17.92], [-1.497, 1.71, 17.955], [-3.081, 5.074, 17.968], [-7.81, 5.043, 17.858], [-5.448, 4.257, 17.915], [-0.726, 4.274, 17.96], [-3.858, 2.525, 17.959], [-8.574, 2.527, 17.934], [-7.008, 3.386, 18.981], [-2.284, 3.387, 19.006], [-4.641, 0.841, 19.003], [-9.372, 0.838, 18.996], [-8.576, 4.264, 20.014], [-3.833, 4.258, 20.087], [-5.427, 2.532, 20.022], [-0.727, 2.515, 20.074], [-7.801, 1.702, 20.036], [-3.064, 1.71, 20.079], [-6.213, 5.072, 20.018], [-1.488, 5.036, 20.139], [-9.384, 0.855, 21.117], [-4.632, 0.834, 21.105], [-7.019, 3.397, 21.097], [-2.271, 3.39, 21.199]]}, "structure_relaxed_in_r2scan": {"lattice_angstrom": [[0.0, 5.098, 0.0], [-9.436, 0.0, 0.0], [-3.837, 0.58, 36.702]], "species": ["Ni", "Ni", "Ni", "Ni", "Ni", "Ni", "Ni", "Ni", "B", "B", "B", "B", "Ni", "Ni", "Ni", "Ni", "Ni", "Ni", "Ni", "Ni", "B", "B", "B", "Ga", "Ga", "Ga", "N", "N", "N", "Al", "N", "N", "N", "Al", "Al", "N", "Ga", "Ga", "Ga", "N", "N", "Al", "N", "Al", "N", "Al", "N", "Ga", "N", "Ga", "N", "Ga", "N", "Al", "N", "Al", "N", "Al", "N", "Ga", "N", "Ga", "N", "Ga", "N", "Al", "N", "Al", "N", "Al", "N", "Ga", "N", "Ga", "N", "Ga", "N", "Al", "N", "Al", "N", "Al", "N", "Ga", "N", "Ga", "N", "Ga", "N", "Al", "N", "Al", "N", "Al", "N", "Ga", "N", "Ga", "N", "Ga", "N", "Al", "Al", "Al", "N", "N", "N", "N", "N", "N", "Ga", "Ga", "Ga", "Al", "Al", "Al", "N", "N", "N", "N", "N", "N", "Ga", "Ga", "Ga", "B", "B", "Ni", "Ni", "Ni", "Ni", "Ni", "Ni", "Ni", "Ni", "B", "B", "B", "B", "Ni", "Ni", "Ni", "Ni", "Ni", "Ni", "Ni", "Ni", "B", "B", "B", "B", "Ni", "Ni", "Ni", "Ni", "Ni", "Ni", "Ni", "Ni", "B", "B", "B", "B", "Ni", "Ni", "Ni", "Ni", "Ni", "Ni", "Ni", "Ni", "B", "B", "B", "B"], "cartesian_positions_angstrom": [[-2.389, 1.098, -14.673], [-4.797, 2.003, -14.629], [-3.989, 4.507, -14.623], [-1.587, 3.687, -14.611], [-0.029, 1.919, -14.547], [-7.099, 1.155, -14.502], [-8.694, 4.458, -14.479], [-6.374, 3.766, -14.364], [-3.166, 2.816, -13.627], [-0.823, 0.231, -13.49], [-7.922, 2.793, -13.458], [-5.566, 0.298, -13.365], [-3.85, 1.119, -12.68], [-1.627, 1.921, -12.613], [-4.687, 3.716, -12.511], [-8.674, 1.081, -12.446], [-2.344, 4.324, -12.432], [-6.289, 1.946, -12.318], [-9.384, 3.725, -12.24], [-6.956, 4.583, -11.862], [-5.184, 0.271, -11.417], [-2.864, 0.467, -10.942], [-0.283, 0.234, -10.89], [-7.902, 2.6, -10.602], [-1.426, 2.947, -10.538], [-4.846, 2.632, -10.521], [-8.374, 0.567, -10.412], [-4.238, 0.628, -10.287], [-1.567, 0.658, -10.229], [-7.908, 5.088, -8.673], [-7.877, 3.196, -8.697], [-4.724, 3.212, -8.671], [-1.577, 3.257, -8.628], [-4.667, 5.094, -8.566], [-1.57, 5.136, -8.46], [-6.301, 0.576, -7.786], [-6.312, 2.544, -7.769], [-3.151, 2.548, -7.742], [-9.427, 2.544, -7.739], [-9.413, 0.592, -7.656], [-3.148, 0.6, -7.628], [-6.298, 0.01, -5.926], [-6.292, 3.205, -5.936], [-3.147, 0.004, -5.855], [-3.148, 3.211, -5.913], [-9.428, 0.005, -5.873], [-9.436, 3.21, -5.911], [-7.864, 2.55, -4.994], [-7.864, 0.584, -4.994], [-4.718, 2.55, -4.994], [-4.718, 0.584, -4.994], [-1.573, 2.55, -4.994], [-1.573, 0.584, -4.994], [-4.718, 0.012, -3.178], [-4.718, 3.217, -3.178], [-1.573, 0.012, -3.178], [-1.573, 3.217, -3.178], [-7.864, 0.012, -3.178], [-7.864, 3.217, -3.178], [-6.291, 2.55, -2.27], [-6.291, 0.584, -2.27], [-3.145, 2.55, -2.27], [-3.145, 0.584, -2.27], [-9.436, 2.55, -2.27], [-9.436, 0.584, -2.27], [-3.145, 0.012, -0.454], [-3.145, 3.217, -0.454], [-9.436, 0.012, -0.454], [-9.436, 3.217, -0.454], [-6.291, 0.012, -0.454], [-6.291, 3.217, -0.454], [-4.718, 2.55, 0.454], [-4.718, 0.584, 0.454], [-1.573, 2.55, 0.454], [-1.573, 0.584, 0.454], [-7.864, 2.55, 0.454], [-7.864, 0.584, 0.454], [-1.573, 0.012, 2.27], [-1.573, 3.217, 2.27], [-7.864, 0.012, 2.27], [-7.864, 3.217, 2.27], [-4.718, 0.012, 2.27], [-4.718, 3.217, 2.27], [-3.145, 2.55, 3.178], [-3.145, 0.584, 3.178], [-9.436, 2.55, 3.178], [-9.436, 0.584, 3.178], [-6.291, 2.55, 3.178], [-6.291, 0.584, 3.178], [-9.436, 0.012, 4.994], [-9.436, 3.217, 4.994], [-6.291, 0.012, 4.994], [-6.291, 3.217, 4.994], [-3.145, 0.012, 4.994], [-3.145, 3.217, 4.994], [-1.573, 2.552, 5.912], [-1.571, 0.59, 5.887], [-7.862, 2.551, 5.914], [-7.861, 0.589, 5.888], [-4.718, 2.555, 5.918], [-4.723, 0.591, 5.886], [-4.736, 5.117, 7.699], [-1.562, 5.113, 7.701], [-7.855, 5.111, 7.704], [-1.572, 3.217, 7.728], [-7.856, 3.216, 7.727], [-4.718, 3.221, 7.738], [-3.156, 0.606, 8.552], [-9.419, 0.588, 8.588], [-6.296, 0.595, 8.62], [0.002, 2.546, 8.648], [-3.14, 2.564, 8.664], [-6.29, 2.558, 8.668], [-3.175, 5.128, 10.323], [-9.367, 5.101, 10.4], [-6.338, 5.132, 10.451], [-9.418, 3.223, 10.452], [-3.126, 3.26, 10.49], [-6.305, 3.247, 10.486], [-1.575, 0.658, 11.066], [-4.715, 0.688, 11.197], [-7.87, 0.59, 11.341], [-7.865, 2.545, 11.467], [-4.734, 2.752, 11.492], [-1.523, 2.718, 11.531], [-1.709, 0.403, 12.429], [-4.642, 0.645, 12.641], [-7.928, 5.077, 13.287], [-0.842, 4.205, 13.643], [-6.228, 1.696, 13.678], [-3.852, 2.413, 13.688], [-5.406, 4.204, 13.698], [-8.565, 2.553, 13.726], [-3.093, 5.041, 13.751], [-1.467, 1.756, 13.797], [-9.309, 0.841, 14.618], [-7.028, 3.427, 14.591], [-4.686, 0.812, 14.645], [-2.318, 3.376, 14.789], [-8.546, 4.339, 15.622], [-6.221, 5.068, 15.759], [-5.448, 2.525, 15.785], [-7.78, 1.73, 15.799], [-1.478, 5.084, 15.8], [-3.08, 1.703, 15.827], [-3.871, 4.254, 15.839], [-0.676, 2.568, 15.852], [-2.282, 3.398, 16.84], [-7.023, 3.399, 16.812], [-4.658, 0.844, 16.853], [-9.361, 0.862, 16.829], [-6.231, 1.704, 17.889], [-1.511, 1.714, 17.921], [-3.082, 5.069, 17.933], [-7.813, 5.051, 17.846], [-5.446, 4.258, 17.89], [-0.727, 4.288, 17.926], [-3.866, 2.522, 17.924], [-8.588, 2.526, 17.906], [-7.014, 3.392, 18.955], [-2.29, 3.392, 18.98], [-4.642, 0.839, 18.974], [-9.379, 0.848, 18.972], [-8.591, 4.276, 19.987], [-3.849, 4.264, 20.051], [-5.425, 2.527, 19.982], [-0.728, 2.52, 20.033], [-7.802, 1.716, 20.001], [-3.063, 1.716, 20.042], [-6.226, 5.071, 19.988], [-1.501, 5.039, 20.101], [-9.389, 0.862, 21.085], [-4.632, 0.836, 21.061], [-7.019, 3.4, 21.057], [-2.277, 3.39, 21.157]]}}], "notes_on_the_results": {"notes": ["the search could add or remove atoms at the chemical potentials given, as if from a reservoir, and the interface energy includes what that gained; had the two crystals been their only source, with pure elements left over or the alloy's proportions shifted, the same cells would give 1.86 J/m², or less if those elements reacted in turn"]}, "run_times": ["structure search with the learned potential PET-MAD, 5 runs (117 to 260 atoms): 605 to 1,022 s each on 16 vCPUs (AMD EPYC, Intel Xeon).", "r²SCAN relaxation in our DFT code, 3 runs (117 to 245 atoms): 108 to 2,459 s each on 16 vCPUs (AMD EPYC, Intel Xeon).", "r²SCAN single point in our DFT code (245 atoms): 4,388 s on 16 vCPUs (Intel Xeon).", "r²SCAN single point in our DFT code, 2 runs (117 to 175 atoms): 101 to 434 s each on 16 vCPUs (AMD EPYC, Intel Xeon)."]}